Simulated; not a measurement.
{"formula": "AgGa4Se7", "space_group": "Pmn2_1", "property": "Bader charges", "method": {"name": "r²SCAN+rVV10, with Bader's analysis of the density", "program": "our DFT code", "known_error": "In our tests on over 100 crystals, our DFT code's and VASP's mean charges of an element differed by 0.01 e in the median, and by about 0.3 e at most, in perchlorates, where our DFT code's match a calculation with all the electrons."}, "notes": ["Sites are numbered by element in the order of the structure's list, and are given only where an element's atoms differ by 0.05 e or more.", "A Bader charge is not an oxidation state: in a salt it's usually smaller, and in an alloy it also counts how the atoms share the space.", "Our own script averages the atoms' charges, and gives any maximum of the density on a bond between two like atoms of a non-metal or metalloid to those atoms.", "Electrons between the atoms, as in an electride, count as an atom's unless the density has a maximum there.", "The remaining notes are on the crystal's structure and ground state.", "r²SCAN+rVV10 can give a metal moments that are too large, or that the real one lacks, and can choose the wrong order."], "caution": "The crystal's structure or ground state is in some doubt; see the notes after the results.", "values": {"mean_charges_e": {"Ag": 0.32, "Ga": 1.06, "Se": -0.65}, "charges_of_unlike_sites_e": {"Se1": -0.68, "Se2": -0.55, "Se3": -0.68, "Se4": -0.71}, "mean_basin_volumes_Å3": {"Ag": 26.0, "Ga": 14.4, "Se": 32.1}}, "structure": {"cell": {"a": 14.629, "b": 6.846, "c": 6.384}, "sites": [["Ag", "2a", 0, 0.2268, 0], ["Ga", "4b", 0.1267, 0.3297, 0.4573], ["Ga", "4b", 0.2357, 0.8234, 0.4421], ["Se", "2a", 0, 0.1179, 0.3835], ["Se", "4b", 0.1054, 0.6492, 0.305], ["Se", "4b", 0.1417, 0.3791, 0.8281], ["Se", "4b", 0.2361, 0.8429, 0.8291]], "relaxed_in": "r²SCAN+rVV10", "starting_structure": "a calculated one from the Alexandria database"}, "ground_state": {"method": "r²SCAN+rVV10", "program": "our DFT code", "energy_above_hull_meV_per_atom": 101, "magnetic_order": "ferromagnetic", "kind_of_order_is_decided_in_this_method": false}, "notes_on_the_results": {"notes": ["The basins leave out 3% of the cell, where the density is under 0.001 electrons per bohr³.", "The remaining notes are on the crystal's structure and ground state.", "The magnetic order is undecided, since the lowest states are too close to rank with confidence.", "The ground state's bands, in r²SCAN+rVV10, touch or overlap only slightly, and that functional can close a real gap."]}, "run_times": {"this_property": ["Our DFT code, r²SCAN+rVV10 single point with Bader charges (24 atoms, 144 k-points, spin-polarised): 3.2 min on 16 vCPUs (AMD EPYC)."]}}